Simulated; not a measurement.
{"formula": "KSmP4O12", "space_group": "C2/c", "property": "orbital make-up of the electronic states", "method": {"name": "r²SCAN, with Löwdin's projections of the states", "program": "our DFT code", "known_error": "In our tests on 61 crystals, our DFT code and VASP agreed within 0.05 eV on a centre and 1 point on a share nine times in ten, but another choice of orbitals often changes a share by 10 to 60% of itself, and typically moves a centre by 0.1 eV, or by 0.3 for an early metal's d and 0.7 for a metal's p."}, "notes": ["Our DFT code projects the states on free atoms' orbitals, made orthogonal by Löwdin's method, and our own script averages over energy, so counts and shares are approximate.", "A shell's centre is the mean energy of the middle 80% of its filled states, over all its element's atoms, and its marks are the means around their 10% and 90% points. Its count includes its share of the bonds, so a formally empty shell has one too.", "Energies are from the valence-band top, and states are counted down to −12 eV, or −17 for K 3p. A shell may have gaps between its marks, so its centre is a mean and needn't be a level. Weight in a distant band can pull a mark far out, and the centre too.", "The shares of the highest filled and the lowest empty state are means over any states that are degenerate with them. Those within 0.3 eV can differ, since a flatter band nearby can outweigh that state.", "The d shell of Sm is wide enough to take in part of the neighbours' states, so its weight in the filled states can be too high.", "The remaining notes are on the crystal's structure and ground state.", "Sm is calculated as trivalent, with its 4f electrons held in the core, so their moment and levels are left out. Its PAW file is pslibrary's, regenerated with an added f projector that was set by agreement with VASP.", "Sm's empty 4f level may really lie below the conduction band, and narrow the gap.", "The gap in r²SCAN is usually too narrow, unless a real 4f level lies inside it."], "caution": "Some of these results are doubtful; see the notes after them.", "structure": {"cell": {"a": 7.866, "b": 12.402, "c": 10.566, "beta": 110.7}, "sites": [["K", "4e", 0, 0.1838, 0.25], ["Sm", "4e", 0, 0.8804, 0.25], ["P", "8f", 0.0422, 0.3287, 0.9996], ["P", "8f", 0.2172, 0.4772, 0.4402], ["O", "8f", 0.0595, 0.2437, 0.5974], ["O", "8f", 0.0691, 0.4278, 0.9132], ["O", "8f", 0.0932, 0.3728, 0.4281], ["O", "8f", 0.151, 0.0135, 0.4184], ["O", "8f", 0.2112, 0.2988, 0.1133], ["O", "8f", 0.2192, 0.0259, 0.6757]], "relaxed_in": "r²SCAN", "starting_structure": "a measured one from the Crystallography Open Database"}, "values": {"filled_shells": {"K 3p": {"electrons_per_atom": 6.0, "centre_eV": -11.1, "lower_mark_eV": -11.2, "upper_mark_eV": -11.0}, "Sm 5d": {"electrons_per_atom": 1.1, "centre_eV": -3.61, "lower_mark_eV": -5.8, "upper_mark_eV": -1.1}, "P 3p": {"electrons_per_atom": 1.1, "centre_eV": -5.73, "lower_mark_eV": -10.1, "upper_mark_eV": -1.9}, "O 2p": {"electrons_per_atom": 5.0, "centre_eV": -2.84, "lower_mark_eV": -7.1, "upper_mark_eV": -0.6}}, "shares_within_0.3_eV_of_the_valence_band_top_percent": {"O 2p": 97, "P 3p": 1, "the rest": 2}, "shares_within_0.3_eV_of_the_conduction_band_bottom_percent": {"O 2p": 4, "Sm 5d": 2, "the rest": 94}, "shares_of_the_highest_filled_state_percent": {"O 2p": 97, "P 3p": 1, "the rest": 2}, "shares_of_the_lowest_empty_state_percent": {"O 2p": 3, "the rest": 97}}, "ground_state": {"method": "r²SCAN", "program": "our DFT code", "energy_above_hull_meV_per_atom": 0, "magnetic_order_without_4f_moments": "none"}, "notes_on_the_results": {"notes": ["What a shell has below the lowest energy that is counted, as in the 2s bands of N, O and F, is left out, so its count can be short. That limit may run through a band here, so the marks and centres of P 3p may depend on it.", "The highest energy at which K 3p holds most of the states is −11.03 eV, with no empty range between that and the next filled states.", "The rest of the states lies in shells that aren't named, such as most elements' outer s, or in no orbital, as between the atoms. At the conduction-band bottom it is so large that the named shells are a poor description. Most metals' empty p shells aren't projected on, so their neighbours' counts and shares take in part of that weight."]}, "run_times": {"this_property": ["Our DFT code, r²SCAN single point with density of states (36 atoms, 48 k-points, 486-point k-mesh for the density of states): 63 s on 16 vCPUs (AMD EPYC)."]}}